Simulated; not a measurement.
{"formula": "Au9In4", "space_group": "P-43m", "property": "relaxed structure and formation energy", "method": {"name": "r²SCAN", "program": "dft", "known_error": "On alloys and other crystals with few anions or none in our tests, it missed measured formation enthalpies by 0.05 eV per atom and volumes by 1.5% on average. Its competing phases and elements may have used any of our builds. Put on one zero, their energies agreed within 0.13 meV per atom in nine of ten, but about one magnetic run in fifty ended in another state."}, "notes": ["The values with spin–orbit coupling rest on a further run, with no atom moved. All the others leave it out.", "The hull is built from a list of measured and predicted phases of these elements, in the same method. Most of those were relaxed by a learned potential and then loosely by DFT, which in a few left the potential's cell as it was.", "In our tests the cohesive energies of 22 transition metals missed by 0.4 eV per atom on average, and a compound carries its elements' errors in proportion.", "The states at the Fermi level are averaged over about 0.1 eV.", "A label such as Au1 counts that element's sites, in the structure's order.", "The formation energy is relative to fcc Au and tetragonal In.", "Our list of phases has no other structure of this formula, so none was compared."], "structure": {"cell": {"a": 9.945}, "sites": [["Au", "4e", 0.1086, 0.1086, 0.1086], ["Au", "4e", 0.3429, 0.3429, 0.3429], ["Au", "4e", 0.8187, 0.8187, 0.8187], ["Au", "6f", 0.3576, 0, 0], ["Au", "6g", 0.1384, 0.5, 0.5], ["Au", "12i", 0.1819, 0.1819, 0.5244], ["In", "4e", 0.6319, 0.6319, 0.6319], ["In", "12i", 0.3086, 0.3086, 0.0365]], "relaxed_in": "r²SCAN", "before_relaxation": {"source": "a measured one from the Crystallography Open Database", "space_group": "P-43m", "cell": {"a": 9.843}, "sites": [["Au", "4e", 0.101, 0.101, 0.101], ["Au", "4e", 0.335, 0.335, 0.335], ["Au", "4e", 0.824, 0.824, 0.824], ["Au", "6f", 0.361, 0, 0], ["Au", "6g", 0.134, 0.5, 0.5], ["Au", "12i", 0.186, 0.186, 0.538], ["In", "4e", 0.613, 0.613, 0.613], ["In", "12i", 0.307, 0.307, 0.046]]}}, "values": {"formation_energy_eV_per_atom": -0.15, "energy_above_hull_meV_per_atom": 23, "cohesive_energy_eV_per_atom": 3.26, "band_gap_eV": 0.0, "states_at_fermi_level_per_eV_per_atom": 0.13, "unenhanced_sommerfeld_coefficient_mJ_per_K2_per_mol_of_atoms": 0.31, "density_g_per_cm3": 15.07, "volume_Å3_per_atom": 18.92, "magnetic_order": "none", "formation_energy_with_spin_orbit_eV_per_atom": -0.149, "band_gap_with_spin_orbit_eV": 0.0, "states_at_fermi_level_with_spin_orbit_per_eV_per_atom": 0.14, "dimensions_of_bonding": 3, "is_polar": false, "nearest_neighbours_Å": {"Au–Au": 2.75, "Au–In": 2.81}, "neighbours": {"Au1": "3 In at 2.90 Å and 9 Au (3 at 2.91 and 6 at 3.06 Å) [icosahedron]", "Au2": "6 Au (3 at 2.90 and 3 at 3.00 Å) and 6 In (3 at 2.90 and 3 at 3.09 Å) [distorted icosahedron]", "Au3": "4 In (3 at 2.81 and 1 at 3.22 Å) and 9 Au (3 at 2.93, 3 at 3.06 and 3 at 3.09 Å)", "Au4": "9 Au at 2.81 to 3.09 Å and 4 In at 3.13 Å", "Au5": "7 Au (1 at 2.75, 2 at 3.00 and 4 at 3.20 Å) and 6 In (2 at 2.88, 2 at 2.94 and 2 at 3.21 Å)", "Au6": "6 Au at 2.81 to 3.20 Å and 5 In (1 at 2.83, 2 at 2.88 and 2 at 3.01 Å)", "In1": "10 Au at 2.83 to 3.22 Å", "In2": "11 Au at 2.81 to 3.21 Å"}, "shortest_distances_of_other_pairs_Å": {"In–In": 3.71}, "lowest_mixture_of_other_formulas": [{"formula": "Au10In3", "space_group": "P6_3/m", "share_of_atoms": 0.714, "formation_energy_eV_per_atom": -0.131, "structure_is_from": "the Materials Project"}, {"formula": "AuIn", "space_group": "Cmcm", "share_of_atoms": 0.286, "formation_energy_eV_per_atom": -0.28, "structure_is_from": "our own calculations"}], "energy_above_that_mixture_meV_per_atom": 23}, "measured": ["Measured at an unlisted temperature: a = 9.843 Å (Journal of the Less Common Metals, 1975; COD 1510591). The relaxed volume is 3.1% larger. In the measured cell, the relaxed fractional coordinates put the farthest atom 0.32 Å from its measured place. One In atom's 3 nearest In in the measured crystal lie at a mean of 3.15 Å, and in the relaxed one the same atoms lie at a mean of 3.71 Å. One Au atom's 6 nearest In in the measured crystal lie at a mean of 2.85 Å, and in the relaxed one the same atoms lie at a mean of 2.99 Å. Either the calculation or the measurement may be at fault, since published coordinates are often much less sure than the cell.", "Measured: density 15.6 g/cm³ (Al4Cu9 type).", "Measured: volume 18.34 Å³/atom (diffraction)."], "notes_on_the_results": {"notes": ["DFT reaches this structure both by itself and after a learned potential has taken the relaxation's first steps. No distortion of lower symmetry was looked for, except any that an order of spins or orbitals brings, so the crystal may be unstable against one.", "The relaxed crystal is itself among the listed phases, one from the Materials Project, and the Materials Project or the COD lists a sample in its space group.", "No lower state came from starting with parallel spins."]}, "run_times": {"relaxation_and_ground_state": ["The learned potential PET-MAD, first guess at the structure, which DFT may not use (52 atoms): 20 s on 4 vCPUs (AMD EPYC).", "r²SCAN single point, 6 runs (52 atoms): from 23 s (32 k-points, light settings) to 77 s (5×5×5 k-mesh) on 16 vCPUs (Intel Xeon), summing to 4.8 min.", "r²SCAN relaxation, 2 runs (52 atoms): 75 s (3×3×3 k-mesh, 7 steps) and 2.0 min (54 k-points, 6 steps) on 16 vCPUs (Intel Xeon).", "r²SCAN single point with band energies (52 atoms, 54 k-points, bands at 19 k-points): 2.1 min on 16 vCPUs (Intel Xeon).", "r²SCAN single point with density of states (52 atoms, 3×3×3 k-mesh, 6×6×6 k-mesh for the density of states): 92 s on 16 vCPUs (Intel Xeon).", "r²SCAN+SOC single point with density of states (52 atoms, 3×3×3 k-mesh, 6×6×6 k-mesh for the density of states): 6.8 min on 16 vCPUs (Intel Xeon).", "Together these used 5.0 vCPU-hours."]}}